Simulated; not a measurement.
{"material": "amorphous SiO₂/largely crystalline HfO₂ with an oxide layer of 50% P and 50% Yb, at 3.6×10¹⁴ cations/cm²", "family": "thinner and thicker dipole layers between amorphous silica and largely crystalline hafnia", "design": {"dopant": "P", "codopant": "Yb", "share": 50, "cations": 4}, "added_cations_1e14_per_cm2": {"P": 1.81, "Yb": 1.81}, "method": "Learned potentials made this structure. NEP89 quenched the two films, and PET-MAD relaxed them, and then, with every mass set to 25 u, melted the middle of the stack at 5000 K, held it at 3200 K for 4.5 ps, cooled it to 1400 K in 9 ps and then to 100 K, and relaxed it. r²SCAN in VASP at 420 eV (PAW, Γ point, dipole correction) then relaxed it for up to 12 steps, towards 0.12 eV/Å. Atoms tagged 0 stayed where the potentials put them, and those tagged 2 moved as one body. A threshold shift is the vacuum step of a blank, which is the same stack with a layer of HfO₂, less this stack's. The learned potential is poor for open 4f shells, so it melted Lu in place of Yb, and only the DFT relaxation tells the two apart. There Yb is trivalent, with its 4f electrons held in the core, so their levels are left out of the gap. In trials with P alone, at eight cations a cell, no chain of bonds joined the silica to the hafnia in 3 of 16 cells. The shift of such a cell is that of two separate faces with the oxide between them, and not of a bonded gate stack. Our DFT code has no PAW file of Eu, Gd or Yb with 4f in the core, so VASP calculated these cells. The undoped ones are our DFT code's. The blank's layer has as many cations as this one. What HSE06 adds to the blank is taken from a blank with eight. No cell was tested for whether bonds still join the silica to the hafnia.", "check_against_measurements": "At this dose the method failed its check. With La, Al and Y, mean shifts from the blank were 0.165 V off, where predicting no shift gives 0.166, though the three came out in the measured order. From the stack with no layer, which wasn't the check's zero, they were 0.05 V off. The measured values were interpolated or scaled from other doses, and the other elements and quantities are unchecked at this one. No measured shift was compared for P. No measured shift was compared for Yb.", "limits": "There is no silicon channel, gate metal or fixed charge, and the layer was put at the interface by hand. The potentials have no explicit long-range electrostatics. PET-MAD's energies favour large dipoles more than r²SCAN's do, so it probably exaggerates differences between layers. The slab's free faces can set its gap. The melt's height is fixed by an assumed volume for each oxide, which the added thickness mostly repeats.", "note": "This is one small glass. Its step scatters from glass to glass by 0.6 to 1.2 V, depending on the layer, so only the mean of many is a prediction. A state's shares are of its weight inside VASP's PAW spheres, and another division would give other shares.", "zero_of_the_shifts": "The blank only adds HfO₂ to HfO₂, which should shift nothing, yet its vacuum step lies 0.21 ± 0.05 V from that of the stack with no layer, for an unknown cause. So the zero of these shifts is unsure by about that much, and those from the blank were mostly more negative than the measured ones. This layer's mean shift is negative from the blank and positive from the stack with no layer, so the calculation doesn't show which way it moves a threshold.", "threshold_shift_of_all_cells_V": {"mean": -0.205, "standard_error": 0.078, "cells": 126, "mean_from_the_stack_with_no_layer": 0.014}, "r2SCAN": {"vacuum_step_hafnia_less_silica_eV": -1.753, "slab_gap_eV": 3.723, "highest_filled_state_shares": {"O": 0.94, "Si": 0.0, "Hf": 0.06, "P": 0.0, "Yb": 0.0}, "lowest_empty_state_shares": {"O": 0.19, "Si": 0.0, "Hf": 0.81, "P": 0.0, "Yb": 0.0}, "threshold_shift_V": 0.092, "largest_force_left_eV_per_angstrom": 0.1, "dopants": {"P": {"effective_coordination_number": 3.93, "oxygen_bond_angstrom": 1.536, "share_of_its_oxygens_on_Si": 0.12, "share_of_its_oxygens_on_Hf": 0.75}, "Yb": {"effective_coordination_number": 4.82, "oxygen_bond_angstrom": 2.189, "share_of_its_oxygens_on_Si": 0.33, "share_of_its_oxygens_on_Hf": 0.56}}, "Si_O_Si_bridges": 41, "oxygens_on_one_Si": 14, "O_O_bonds": 0}, "structure_from_the_learned_potentials": {"cell_angstrom": [10.5, 10.5, 28.0], "elements": "O Si O O O O Si O O O Si O O O Si O O Si O Si O Si O O O Si O Si Si O Si Si O O O O Si O O O O O Si O O O O O Si Si Si Si O O O O O O O O Si O O Si Si Si O O Si O Si O O Hf O Hf Hf Hf Hf O Hf O Hf Hf O O Hf O Hf O Hf O Hf O O Hf O O O Hf O Hf O O O O O O O O O O Hf O O O O O O O O O O O Hf Hf Hf O Hf O O Hf O O O O Hf O Hf O Hf O O O O O P O Yb O Yb O O O P O", "tags": "010100001001101001000101011101000010001111011110110101011011111010010011112211221221121212112222111112212221122121222111122212211112121112222121111111111111", "positions_angstrom": [[2.121, 7.28, 5.158], [6.815, 8.426, 9.789], [10.264, 1.556, 7.893], [5.542, 3.016, 12.454], [2.691, 8.242, 7.648], [8.355, 8.876, 6.713], [4.831, 10.38, 6.042], [0.05, 10.174, 5.932], [4.014, 7.22, 17.391], [6.27, 8.581, 8.28], [0.687, 0.964, 6.669], [7.444, 1.384, 13.703], [1.61, 2.644, 9.668], [10.127, 7.461, 5.529], [0.986, 8.758, 12.285], [0.096, 8.623, 7.945], [5.405, 4.219, 6.308], [5.033, 6.216, 10.017], [1.073, 3.748, 7.498], [0.381, 2.865, 8.652], [3.674, 9.359, 5.463], [8.566, 3.434, 10.719], [3.021, 3.514, 5.635], [8.18, 7.518, 10.097], [0.8, 4.905, 5.174], [5.622, 3.677, 11.011], [4.754, 5.628, 15.494], [0.169, 8.456, 18.111], [0.868, 6.426, 5.742], [6.987, 3.201, 10.232], [1.425, 3.586, 5.923], [3.498, 0.993, 8.264], [4.831, 1.484, 5.568], [4.603, 10.494, 7.634], [8.981, 2.137, 11.645], [6.742, 6.724, 6.551], [9.913, 8.779, 6.483], [4.023, 2.496, 7.866], [3.351, 0.607, 9.824], [4.11, 3.462, 10.36], [7.434, 9.641, 10.745], [8.201, 8.081, 12.793], [6.857, 8.356, 6.795], [3.465, 6.367, 10.256], [2.003, 9.908, 11.813], [9.603, 3.49, 9.448], [5.535, 7.7, 10.416], [1.055, 6.288, 7.36], [2.007, 6.291, 10.888], [7.901, 7.868, 14.358], [1.317, 7.613, 8.25], [8.602, 8.572, 11.3], [0.813, 2.128, 5.52], [10.161, 8.929, 11.36], [2.126, 0.716, 7.412], [6.375, 7.439, 14.552], [8.705, 4.725, 11.664], [6.137, 9.443, 5.799], [9.576, 2.978, 14.157], [1.149, 7.066, 9.751], [3.081, 0.561, 11.432], [1.841, 4.701, 11.256], [5.732, 5.284, 11.119], [5.452, 5.758, 6.921], [8.935, 1.768, 13.225], [3.242, 7.932, 6.13], [4.287, 6.706, 6.314], [4.443, 0.248, 12.213], [4.372, 2.923, 6.323], [5.309, 5.519, 8.528], [2.554, 3.277, 10.82], [9.039, 6.873, 14.922], [3.516, 9.566, 16.265], [3.108, 8.936, 18.205], [2.588, 3.359, 20.821], [4.339, 4.773, 21.307], [1.075, 6.991, 15.032], [10.409, 10.365, 15.26], [4.338, 10.02, 21.32], [6.093, 5.885, 21.026], [4.623, 7.916, 15.494], [9.587, 3.355, 20.825], [0.838, 4.77, 21.307], [3.563, 5.197, 17.19], [0.529, 5.255, 14.255], [2.588, 0.633, 21.024], [9.5, 1.121, 18.703], [4.337, 8.646, 22.792], [3.1, 1.086, 16.127], [7.834, 3.398, 22.779], [5.502, 1.362, 13.453], [0.682, 2.245, 18.962], [9.589, 2.104, 22.409], [2.588, 8.607, 20.837], [4.335, 3.401, 22.778], [0.839, 10.018, 21.32], [2.55, 2.058, 11.919], [7.965, 10.142, 19.208], [6.906, 6.013, 16.706], [8.612, 5.761, 17.712], [4.591, 9.742, 19.213], [7.84, 4.771, 21.31], [0.838, 6.205, 22.838], [4.838, 1.837, 18.656], [4.339, 0.962, 22.837], [6.086, 3.36, 20.823], [6.086, 8.608, 20.837], [2.955, 7.397, 14.657], [7.658, 4.796, 19.144], [0.839, 0.961, 22.838], [0.841, 3.399, 22.777], [8.078, 9.356, 15.238], [2.589, 7.352, 22.416], [5.678, 3.893, 16.781], [7.844, 6.204, 22.84], [9.588, 0.628, 21.029], [6.09, 0.633, 21.026], [4.19, 4.509, 19.023], [9.615, 0.854, 16.774], [1.773, 5.593, 16.512], [0.643, 8.758, 13.892], [9.59, 5.883, 21.022], [9.587, 8.604, 20.835], [4.338, 6.206, 22.836], [6.132, 3.405, 18.747], [7.837, 10.018, 21.322], [6.089, 2.109, 22.407], [0.198, 9.902, 18.89], [2.632, 2.298, 18.94], [7.549, 2.031, 18.679], [2.573, 0.507, 18.064], [2.589, 2.109, 22.406], [2.684, 3.094, 17.047], [2.587, 5.885, 21.022], [1.625, 7.229, 12.173], [4.388, 1.896, 14.97], [6.248, 0.245, 18.504], [7.839, 0.959, 22.842], [9.59, 7.351, 22.416], [0.839, 8.646, 22.792], [6.09, 7.354, 22.418], [1.55, 7.752, 18.55], [7.834, 8.645, 22.793], [5.67, 9.903, 14.696], [1.375, 1.256, 15.267], [6.824, 0.788, 16.514], [6.166, 5.005, 15.794], [6.973, 4.552, 14.634], [0.644, 3.633, 15.682], [9.637, 4.418, 16.843], [8.936, 4.958, 13.667], [6.192, 9.029, 16.958], [9.407, 7.467, 18.204], [9.804, 0.444, 13.507], [6.711, 9.95, 15.819], [0.409, 8.658, 16.444]]}, "structure_after_r2SCAN": {"cell_angstrom": [10.5, 10.5, 28.0], "elements": "O Si O O O O Si O O O Si O O O Si O O Si O Si O Si O O O Si O Si Si O Si Si O O O O Si O O O O O Si O O O O O Si Si Si Si O O O O O O O O Si O O Si Si Si O O Si O Si O O Hf O Hf Hf Hf Hf O Hf O Hf Hf O O Hf O Hf O Hf O Hf O O Hf O O O Hf O Hf O O O O O O O O O O Hf O O O O O O O O O O O Hf Hf Hf O Hf O O Hf O O O O Hf O Hf O Hf O O O O O P O Yb O Yb O O O P O", "tags": "010100001001101001000101011101000010001111011110110101011011111010010011112211221221121212112222111112212221122121222111122212211112121112222121111111111111", "positions_angstrom": [[2.121, 7.28, 5.158], [6.899, 8.387, 9.756], [10.264, 1.556, 7.893], [5.602, 2.92, 12.502], [2.691, 8.242, 7.648], [8.355, 8.876, 6.713], [4.831, 10.38, 6.042], [0.05, 10.174, 5.932], [4.27, 6.972, 17.316], [6.27, 8.581, 8.28], [0.687, 0.964, 6.669], [7.616, 1.271, 13.644], [1.627, 2.603, 9.646], [10.127, 7.461, 5.529], [1.087, 8.676, 12.264], [0.096, 8.623, 7.945], [5.405, 4.219, 6.308], [5.106, 6.159, 10.041], [1.073, 3.748, 7.498], [0.381, 2.865, 8.652], [3.674, 9.359, 5.463], [8.62, 3.343, 10.738], [3.021, 3.514, 5.635], [8.3, 7.503, 9.989], [0.8, 4.905, 5.174], [5.672, 3.577, 11.05], [4.993, 5.423, 15.411], [0.412, 8.221, 18.031], [0.868, 6.426, 5.742], [7.041, 3.084, 10.284], [1.425, 3.586, 5.923], [3.498, 0.993, 8.264], [4.831, 1.484, 5.568], [4.603, 10.494, 7.634], [9.134, 2.045, 11.617], [6.742, 6.724, 6.551], [9.913, 8.779, 6.483], [4.023, 2.496, 7.866], [3.377, 0.582, 9.818], [4.164, 3.353, 10.394], [7.538, 9.6, 10.707], [8.354, 8.007, 12.697], [6.857, 8.356, 6.795], [3.552, 6.356, 10.322], [2.146, 9.792, 11.816], [9.617, 3.49, 9.45], [5.682, 7.612, 10.442], [1.055, 6.288, 7.36], [2.074, 6.222, 10.867], [8.101, 7.726, 14.252], [1.317, 7.613, 8.25], [8.732, 8.531, 11.213], [0.813, 2.128, 5.52], [10.291, 8.893, 11.304], [2.126, 0.716, 7.412], [6.589, 7.258, 14.474], [8.746, 4.62, 11.7], [6.137, 9.443, 5.799], [9.797, 2.807, 14.133], [1.226, 7.027, 9.742], [3.161, 0.498, 11.429], [1.908, 4.634, 11.218], [5.783, 5.185, 11.122], [5.452, 5.758, 6.921], [9.123, 1.626, 13.191], [3.242, 7.932, 6.13], [4.287, 6.706, 6.314], [4.552, 0.217, 12.177], [4.372, 2.923, 6.323], [5.309, 5.519, 8.528], [2.591, 3.19, 10.807], [9.258, 6.736, 14.788], [3.751, 9.328, 16.21], [3.37, 8.676, 18.134], [2.829, 3.05, 20.746], [4.579, 4.464, 21.232], [1.3, 6.802, 14.932], [10.583, 10.17, 15.211], [4.578, 9.711, 21.245], [6.333, 5.576, 20.952], [4.838, 7.697, 15.414], [9.828, 3.046, 20.75], [1.078, 4.461, 21.232], [3.839, 4.955, 17.126], [0.749, 5.069, 14.197], [2.828, 0.324, 20.949], [9.719, 0.856, 18.682], [4.578, 8.337, 22.717], [3.305, 0.835, 16.091], [8.075, 3.088, 22.704], [5.673, 1.23, 13.433], [0.92, 1.964, 18.914], [9.83, 1.795, 22.334], [2.828, 8.298, 20.762], [4.575, 3.092, 22.703], [1.08, 9.709, 21.245], [2.562, 1.971, 11.911], [8.188, 9.866, 19.149], [7.163, 5.792, 16.622], [8.826, 5.54, 17.676], [4.842, 9.474, 19.151], [8.081, 4.462, 21.235], [1.078, 5.896, 22.763], [5.072, 1.571, 18.589], [4.579, 0.653, 22.762], [6.326, 3.051, 20.748], [6.326, 8.299, 20.762], [3.167, 7.222, 14.577], [7.892, 4.507, 19.066], [1.079, 0.651, 22.764], [1.082, 3.09, 22.702], [8.274, 9.188, 15.165], [2.829, 7.042, 22.341], [5.871, 3.722, 16.754], [8.084, 5.895, 22.765], [9.828, 0.318, 20.954], [6.331, 0.324, 20.951], [4.445, 4.25, 18.975], [9.818, 0.594, 16.769], [2.084, 5.343, 16.37], [0.796, 8.626, 13.879], [9.83, 5.574, 20.947], [9.827, 8.295, 20.76], [4.579, 5.897, 22.761], [6.36, 3.13, 18.69], [8.077, 9.709, 21.247], [6.329, 1.799, 22.332], [0.43, 9.643, 18.856], [2.857, 2.01, 18.88], [7.771, 1.755, 18.641], [2.814, 0.227, 18.018], [2.83, 1.8, 22.331], [2.905, 2.836, 17.02], [2.828, 5.576, 20.947], [1.657, 7.118, 12.172], [4.592, 1.701, 14.978], [6.482, -0.011, 18.448], [8.079, 0.65, 22.767], [9.83, 7.042, 22.341], [1.079, 8.337, 22.717], [6.331, 7.045, 22.343], [1.798, 7.506, 18.44], [8.074, 8.336, 22.718], [5.878, 9.743, 14.602], [1.581, 1.01, 15.24], [7.03, 0.576, 16.464], [6.39, 4.793, 15.738], [7.196, 4.292, 14.607], [0.92, 3.447, 15.607], [9.905, 4.293, 16.749], [9.144, 4.794, 13.676], [6.383, 8.818, 16.85], [9.653, 7.225, 18.127], [9.979, 0.292, 13.468], [6.901, 9.765, 15.735], [0.635, 8.453, 16.374]]}, "run_times": ["melt and quench of 2 cells with the learned potential PET-MAD, 64 runs (156 atoms): 1,892 to 5,159 s each on 4 vCPUs (AMD EPYC, Intel Xeon).", "r²SCAN relaxation in VASP, 128 runs (156 atoms): 728 to 9,802 s each on 16 vCPUs (AMD EPYC, Intel Xeon).", "HSE06 single point in VASP, 4 runs (156 atoms): 1,035 to 1,265 s each on 16 vCPUs (AMD EPYC, Intel Xeon)."]}